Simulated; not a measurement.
{"formula": "Ca2Cu3ZnGe4", "space_group": "P-4m2", "property": "plasma frequency and Fermi velocity", "method": {"name": "r²SCAN", "program": "The DFT code and BoltzTraP2 26.3.1", "known_error": "In our tests on 28 metals, its plasma frequencies missed the measured ones by 13% in the median and were mostly too high, most of all in the magnets Fe and FeSn, at 1.7 and 2.6 times the measured."}, "notes": ["BoltzTraP2 interpolated the bands from 765 irreducible k-points. The sums over the Fermi surface are at 300 K, without spin–orbit coupling. The plasma frequency is Drude's, unscreened. All electrons are taken to have one mean free path λ, which isn't calculated. Correlations that make electrons heavier are left out."], "values": {"plasma_frequency_eV": 5.21, "rms_fermi_velocity_1e5_m_per_s": 7.63, "resistivity_times_mean_free_path_1e-16_ohm_m2": 14.3, "lowest_plasma_frequency_eV": 3.94, "highest_plasma_frequency_eV": 5.74, "resistivity_times_mean_free_path_along_best_axis_1e-16_ohm_m2": 11.9, "resistivity_times_mean_free_path_along_worst_axis_1e-16_ohm_m2": 24.0}, "structure": {"cell": {"a": 4.099, "c": 10.455}, "sites": [["Ca", "2g", 0, 0.5, 0.2486], ["Cu", "1a", 0, 0, 0], ["Cu", "2g", 0, 0.5, 0.6335], ["Zn", "1b", 0.5, 0.5, 0], ["Ge", "1c", 0.5, 0.5, 0.5], ["Ge", "1d", 0, 0, 0.5], ["Ge", "2g", 0, 0.5, 0.8617]], "relaxed_in": "r²SCAN", "starting_structure": "a calculated one from the Alexandria database"}, "ground_state": {"method": "r²SCAN", "program": "dft", "energy_above_hull_meV_per_atom": 31, "magnetic_order": "none"}, "notes_on_the_results": {"notes": ["The plasma frequency is 5.74 eV in the ab plane and 3.94 along c, with a root mean square of 5.21. On their own k-mesh, these sums have 0.31 states per eV and atom at the Fermi level.", "The resistivity times λ is 11.9 × 10⁻¹⁶ Ω m² in the ab plane and 24.0 along c, with a harmonic mean of 14.3."]}, "run_times": {"this_property": ["r²SCAN single point with band energies (10 atoms, 256 k-points, bands at 50 k-points): 25 s on 4 vCPUs (AMD EPYC).", "r²SCAN single point with band energies, 6 runs (10 atoms, 256 k-points): from 16 s (bands at 288 k-points) to 33 s (bands at 765 k-points) on 16 vCPUs (AMD EPYC), summing to 2.5 min.", "BoltzTraP2, band interpolation and Boltzmann transport, 4 runs (10 atoms, 5 bands): from 6 s (50 irreducible k-points) to 10 s (765 irreducible k-points) on 4 vCPUs (AMD EPYC), summing to 30 s.", "Together these used 43 vCPU-minutes."]}}